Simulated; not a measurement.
{"formula": "Au3InSn3", "space_group": "R-3", "property": "plasma frequency and Fermi velocity", "method": {"name": "r²SCAN", "program": "The DFT code and BoltzTraP2 26.3.1", "known_error": "In our tests on 28 metals, its plasma frequencies missed the measured ones by 13% in the median and were mostly too high, most of all in the magnets Fe and FeSn, at 1.7 and 2.6 times the measured."}, "notes": ["BoltzTraP2 interpolated the bands from 14214 irreducible k-points. The sums over the Fermi surface are at 300 K, without spin–orbit coupling. The plasma frequency is Drude's, unscreened. All electrons are taken to have one mean free path λ, which isn't calculated. Correlations that make electrons heavier are left out."], "values": {"plasma_frequency_eV": 4.8, "rms_fermi_velocity_1e5_m_per_s": 7.53, "resistivity_times_mean_free_path_1e-16_ohm_m2": 17.3, "lowest_plasma_frequency_eV": 4.78, "highest_plasma_frequency_eV": 4.84, "resistivity_times_mean_free_path_along_best_axis_1e-16_ohm_m2": 17.1, "resistivity_times_mean_free_path_along_worst_axis_1e-16_ohm_m2": 17.5}, "structure": {"cell": {"a": 8.092, "c": 18.52}, "sites": [["Au", "18f", 0.0091, 0.3751, 0.4222], ["In", "6c", 0, 0, 0.1642], ["Sn", "18f", 0.0086, 0.2963, 0.6016]], "relaxed_in": "r²SCAN", "starting_structure": "a calculated one from the Alexandria database"}, "ground_state": {"method": "r²SCAN", "program": "dft", "energy_above_hull_meV_per_atom": 104, "magnetic_order": "none"}, "notes_on_the_results": {"notes": ["The plasma frequency is 4.78 eV in the ab plane and 4.84 along c, with a root mean square of 4.80. On their own k-mesh, these sums have 0.39 states per eV and atom at the Fermi level.", "The resistivity times λ is 17.5 × 10⁻¹⁶ Ω m² in the ab plane and 17.1 along c, with a harmonic mean of 17.3."]}, "run_times": {"this_property": ["r²SCAN single point with band energies, 35 runs (14 atoms, 5×5×5 k-mesh): from 16 s (bands at 320 k-points) to 2.2 min (bands at 947 k-points) on 16 vCPUs, summing to 39 min.", "BoltzTraP2, band interpolation and Boltzmann transport, 5 runs (14 atoms, 6 bands): from 4 s (40 irreducible k-points) to 34 s (2,314 irreducible k-points) on 4 vCPUs (AMD EPYC), summing to 60 s.", "BoltzTraP2, band interpolation and Boltzmann transport, 2 runs (14 atoms, 6 bands): 2.0 min (6,564 irreducible k-points) and 8.4 min (14,214 irreducible k-points) on 32 vCPUs (AMD EPYC).", "Together these used 16 vCPU-hours."]}}